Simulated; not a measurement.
{"material": "amorphous SiO₂/largely crystalline HfO₂ with an oxide layer of 50% La and 50% Ra", "family": "dipole layers between amorphous silica and largely crystalline hafnia", "design": {"dopant": "La", "codopant": "Ra", "share": 50}, "added_cations_1e14_per_cm2": {"La": 3.63, "Ra": 3.63}, "method": "Learned potentials made this structure. NEP89 quenched the two films, and PET-MAD relaxed them, and then, with every mass set to 25 u, melted the middle of the stack at 5000 K, held it at 3200 K for 4.5 ps, cooled it to 1400 K in 9 ps and then to 100 K, and relaxed it. r²SCAN at 500 eV (PAW, Γ point, dipole correction) then relaxed it for up to 12 steps, towards 0.12 eV/Å. Atoms tagged 0 stayed where the potentials put them, and those tagged 2 moved as one body. The undoped stacks' and crystalline oxides' values were calculated beforehand in the DFT code, with the same PAW files. A threshold shift is the vacuum step of a blank, which is the same stack with a layer of HfO₂, less this stack's.", "check_against_measurements": "This method missed its check: for six elements, differences between mean shifts were 0.32 V off, where 0.25 was allowed and predicting no change gives 0.44. That supports a large change's direction, and not its size. The other quantities are unchecked. No measured shift was compared for Ra.", "limits": "There is no silicon channel, gate metal or fixed charge, and the layer was put at the interface by hand. The potentials have no explicit long-range electrostatics. PET-MAD's energies favour large dipoles more than r²SCAN's do, so it probably exaggerates differences between layers. The slab's free faces can set its gap. The melt's height is fixed by an assumed volume for each oxide, which the added thickness mostly repeats.", "note": "This is one small glass. Its step scatters from glass to glass by 0.6 to 1.2 V, depending on the layer, so only the mean of many is a prediction. A state's shares are as the DFT code divides it among the atoms, and another division would give other shares.", "zero_of_the_shifts": "The blank only adds HfO₂ to HfO₂, which should shift nothing, yet its vacuum step lies 0.26 ± 0.05 V from that of the stack with no layer, for an unknown cause. So the zero of these shifts is unsure by about that much, and those from the blank were mostly more negative than the measured ones.", "threshold_shift_of_all_cells_V": {"mean": -1.103, "standard_error": 0.084, "cells": 127, "mean_from_the_stack_with_no_layer": -0.842}, "r2SCAN": {"vacuum_step_hafnia_less_silica_eV": -0.555, "slab_gap_eV": 4.295, "highest_filled_state_shares": {"Si": 0.01, "O": 0.95, "Hf": 0.0, "La": 0.02, "Ra": 0.01}, "lowest_empty_state_shares": {"Si": 0.0, "O": 0.39, "Hf": 0.6, "La": 0.0, "Ra": 0.01}, "threshold_shift_V": -0.971, "largest_force_left_eV_per_angstrom": 0.486, "dopants": {"La": {"effective_coordination_number": 4.92, "oxygen_bond_angstrom": 2.408, "share_of_its_oxygens_on_Si": 0.74, "share_of_its_oxygens_on_Hf": 0.26}, "Ra": {"effective_coordination_number": 7.05, "oxygen_bond_angstrom": 2.928, "share_of_its_oxygens_on_Si": 0.35, "share_of_its_oxygens_on_Hf": 0.69}}, "Si_O_Si_bridges": 42, "oxygens_on_one_Si": 12, "O_O_bonds": 0}, "structure_from_the_learned_potentials": {"cell_angstrom": [10.5, 10.5, 30.0], "elements": "Si Si O O Si O Si O Si Si O O O O O O Si O O Si O O Si O O O O O Si O O O O Si O O Si Si O O Si O Si Si O O Si Si O O O O O O Si O O O O O O O Si O O Si O Si Si O O Si O O O Hf Hf O Hf Hf O Hf Hf O O O O O O Hf O O O O O O O O O Hf Hf O O O Hf Hf O O O Hf O O O O Hf O Hf O O Hf Hf O Hf Hf Hf Hf O O O O O Hf O Hf O O O O O Hf O O O Hf La Ra La Ra O O O Ra O O La O La O Ra O O O", "tags": "101011110001111000100001101100000001100111100011101010011100011000010001112212221112122122111221222121121112122221211122121121211122221121211122111111111111111111", "positions_angstrom": [[10.156, 6.48, 13.836], [3.743, 7.962, 6.245], [9.466, 7.871, 13.221], [6.683, 7.696, 8.14], [9.215, 9.13, 12.257], [1.237, 7.767, 9.614], [6.08, 9.593, 12.207], [2.719, 5.624, 9.304], [7.82, 4.75, 7.298], [2.595, 2.684, 7.574], [5.491, 1.182, 6.411], [1.32, 1.766, 13.385], [4.864, 5.665, 12.776], [5.31, 0.04, 13.223], [5.836, 9.854, 10.598], [7.615, 5.301, 8.817], [2.109, 6.927, 8.554], [10.08, 1.79, 8.411], [6.102, 6.681, 10.537], [6.416, 6.373, 9.025], [4.412, 10.348, 8.373], [3.906, 3.559, 7.894], [4.159, 0.345, 6.837], [7.496, 5.812, 12.503], [7.698, 9.674, 12.446], [9.396, 4.462, 7.135], [5.994, 4.027, 14.624], [4.429, 1.488, 10.665], [6.806, 7.455, 6.528], [1.114, 6.364, 7.423], [6.284, 1.548, 8.908], [2.072, 2.208, 9.011], [2.573, 7.153, 5.393], [4.028, 4.717, 9.015], [5.128, 5.672, 8.362], [1.172, 6.94, 14.167], [10.484, 8.782, 9.427], [6.64, 1.864, 7.342], [7.368, 5.939, 6.273], [6.598, 2.962, 11.545], [5.021, 2.861, 11.325], [10.152, 10.368, 12.717], [0.017, 1.469, 12.557], [9.496, 8.738, 6.6], [3.752, 9.564, 5.945], [1.523, 3.654, 6.901], [2.665, 4.166, 15.998], [0.729, 1.363, 9.466], [4.503, 4.094, 10.406], [0.493, 5.216, 5.205], [3.34, 4.812, 14.585], [6.892, 3.44, 7.065], [4.28, 3.043, 12.799], [9.544, 8.254, 8.161], [1.056, 6.641, 5.83], [9.507, 8.744, 10.71], [0.741, 10.236, 9.347], [0.216, 1.823, 10.934], [3.296, 7.754, 7.809], [2.926, 1.389, 6.684], [8.011, 1.134, 6.945], [4.742, 0.354, 16.365], [4.712, 4.316, 13.754], [10.473, 7.84, 5.648], [5.292, 7.533, 5.912], [9.605, 1.288, 6.917], [10.063, 10.273, 6.535], [5.233, 0.515, 9.633], [0.107, 3.94, 6.197], [7.954, 8.522, 6.058], [10.096, 2.412, 5.808], [6.134, 6.51, 12.145], [0.758, 9.456, 21.077], [2.206, 2.821, 18.353], [1.952, 4.026, 22.978], [8.672, 0.525, 24.36], [3.881, 1.638, 17.784], [4.67, 7.531, 22.784], [3.425, 0.527, 24.369], [6.086, 2.277, 23.259], [9.744, 1.416, 16.041], [9.81, 0.34, 20.615], [0.625, 1.813, 17.355], [9.923, 4.029, 22.774], [0.718, 7.698, 18.579], [9.922, 0.528, 22.777], [4.721, 2.28, 24.736], [2.91, 7.876, 20.303], [4.671, 0.531, 22.782], [0.839, 5.777, 23.259], [5.051, 7.642, 15.764], [5.8, 8.006, 18.893], [0.272, 0.237, 18.772], [9.92, 7.528, 22.774], [1.951, 7.529, 22.979], [1.172, 3.528, 15.939], [9.969, 2.28, 24.734], [7.529, 9.278, 24.783], [7.528, 5.773, 24.788], [6.995, 9.816, 19.271], [6.086, 9.277, 23.261], [6.001, 5.885, 21.195], [0.522, 2.051, 21.12], [2.278, 2.277, 24.795], [4.833, 7.446, 20.609], [4.504, 0.886, 20.762], [10.102, 3.152, 18.716], [2.28, 9.278, 24.794], [5.643, 9.424, 21.052], [3.424, 7.527, 24.371], [7.201, 0.527, 22.968], [4.671, 4.035, 22.784], [1.951, 0.527, 22.981], [2.147, 0.735, 16.73], [0.838, 2.277, 23.263], [8.143, 1.092, 19.528], [5.262, 4.043, 20.374], [4.127, 5.688, 19.538], [9.97, 9.273, 24.734], [8.675, 7.524, 24.36], [8.149, 2.91, 18.65], [7.528, 2.275, 24.783], [1.787, 9.336, 19.325], [2.36, 6.454, 18.751], [0.837, 9.276, 23.262], [4.974, 8.974, 17.136], [7.201, 4.027, 22.969], [3.742, 2.945, 16.156], [7.06, 9.568, 17.309], [3.467, 2.783, 20.748], [7.198, 7.525, 22.976], [3.424, 4.027, 24.37], [9.97, 5.774, 24.731], [8.674, 4.024, 24.359], [1.291, 5.321, 20.096], [2.996, 0.436, 19.48], [4.721, 5.778, 24.746], [7.78, 3.264, 16.773], [2.278, 5.778, 24.79], [1.63, 3.349, 20.136], [8.586, 9.194, 20.344], [3.107, 8.42, 17.809], [4.723, 9.28, 24.74], [6.084, 5.775, 23.267], [3.419, 7.446, 14.084], [5.974, 5.279, 16.954], [3.223, 0.979, 14.376], [9.088, 6.594, 20.303], [9.233, 2.389, 12.993], [9.432, 6.107, 15.247], [2.545, 9.384, 14.528], [0.391, 8.922, 15.944], [5.386, 0.526, 18.94], [5.063, 3.149, 18.56], [9.52, 3.765, 15.037], [5.685, 8.028, 12.61], [8.543, 4.096, 11.445], [7.234, 4.393, 19.516], [7.128, 1.016, 15.164], [2.709, 5.433, 17.022], [10.062, 5.123, 12.933], [5.963, 2.24, 21.142]]}, "structure_after_r2SCAN": {"cell_angstrom": [10.5, 10.5, 30.0], "elements": "Si Si O O Si O Si O Si Si O O O O O O Si O O Si O O Si O O O O O Si O O O O Si O O Si Si O O Si O Si Si O O Si Si O O O O O O Si O O O O O O O Si O O Si O Si Si O O Si O O O Hf Hf O Hf Hf O Hf Hf O O O O O O Hf O O O O O O O O O Hf Hf O O O Hf Hf O O O Hf O O O O Hf O Hf O O Hf Hf O Hf Hf Hf Hf O O O O O Hf O Hf O O O O O Hf O O O Hf La Ra La Ra O O O Ra O O La O La O Ra O O O", "tags": "101011110001111000100001101100000001100111100011101010011100011000010001112212221112122122111221222121121112122221211122121121211122221121211122111111111111111111", "positions_angstrom": [[10.454, 6.509, 14.055], [3.743, 7.962, 6.245], [9.839, 7.936, 13.406], [6.683, 7.696, 8.14], [9.418, 9.085, 12.354], [1.253, 7.764, 9.612], [6.257, 9.725, 12.204], [2.716, 5.622, 9.294], [7.82, 4.75, 7.298], [2.595, 2.684, 7.574], [5.491, 1.182, 6.411], [1.609, 1.817, 13.352], [5.147, 5.772, 12.706], [5.636, 0.306, 13.174], [6.003, 9.932, 10.587], [7.615, 5.301, 8.817], [2.109, 6.927, 8.554], [10.08, 1.79, 8.411], [6.055, 6.795, 10.49], [6.416, 6.373, 9.025], [4.412, 10.348, 8.373], [3.906, 3.559, 7.894], [4.159, 0.345, 6.837], [7.728, 6.358, 12.38], [7.874, 9.59, 12.513], [9.396, 4.462, 7.135], [6.756, 4.074, 14.006], [4.433, 1.472, 10.658], [6.806, 7.455, 6.528], [1.114, 6.364, 7.423], [6.284, 1.548, 8.908], [2.072, 2.208, 9.011], [2.573, 7.153, 5.393], [4.028, 4.717, 9.015], [5.128, 5.672, 8.362], [1.495, 6.838, 14.465], [10.496, 8.772, 9.439], [6.64, 1.864, 7.342], [7.368, 5.939, 6.273], [6.678, 2.976, 11.288], [5.098, 2.852, 11.245], [10.319, 10.379, 12.769], [0.276, 1.451, 12.577], [9.496, 8.738, 6.6], [3.752, 9.564, 5.945], [1.523, 3.654, 6.901], [3.728, 4.123, 16.134], [0.737, 1.353, 9.459], [4.46, 4.082, 10.405], [0.493, 5.216, 5.205], [4.178, 4.843, 14.7], [6.892, 3.44, 7.065], [4.548, 3.114, 12.788], [9.544, 8.254, 8.161], [1.056, 6.641, 5.83], [9.625, 8.695, 10.791], [0.736, 10.226, 9.308], [0.322, 1.768, 10.955], [3.296, 7.754, 7.809], [2.926, 1.389, 6.684], [8.011, 1.134, 6.945], [5.719, 0.288, 16.289], [5.262, 4.37, 13.57], [10.473, 7.84, 5.648], [5.292, 7.533, 5.912], [9.605, 1.288, 6.917], [10.063, 10.273, 6.535], [5.261, 0.513, 9.631], [0.107, 3.94, 6.197], [7.954, 8.522, 6.058], [10.096, 2.412, 5.808], [6.253, 6.793, 12.082], [2.013, 9.526, 20.951], [3.323, 2.902, 18.374], [3.236, 4.067, 22.834], [9.956, 0.566, 24.216], [5.019, 1.609, 17.708], [5.954, 7.571, 22.64], [4.709, 0.568, 24.225], [7.37, 2.317, 23.115], [10.872, 1.355, 16.089], [10.974, 0.303, 20.517], [1.667, 1.858, 17.448], [11.207, 4.07, 22.629], [1.886, 7.733, 18.53], [11.206, 0.568, 22.633], [6.005, 2.321, 24.592], [4.156, 7.958, 20.186], [5.955, 0.571, 22.637], [2.123, 5.818, 23.115], [5.967, 7.696, 15.579], [6.994, 7.983, 18.738], [1.408, 0.214, 18.702], [11.204, 7.569, 22.63], [3.235, 7.57, 22.835], [2.294, 3.392, 15.946], [11.253, 2.32, 24.59], [8.813, 9.319, 24.639], [8.812, 5.814, 24.644], [8.232, 9.773, 19.09], [7.37, 9.318, 23.117], [7.302, 5.933, 21.051], [1.781, 2.119, 20.944], [3.562, 2.318, 24.651], [6.072, 7.458, 20.468], [5.841, 0.906, 20.621], [10.924, 3.248, 18.371], [3.564, 9.318, 24.65], [6.933, 9.442, 20.915], [4.708, 7.568, 24.227], [8.485, 0.568, 22.824], [5.955, 4.075, 22.64], [3.235, 0.568, 22.837], [3.255, 0.789, 16.825], [2.122, 2.317, 23.119], [9.332, 1.056, 19.379], [6.55, 4.103, 20.198], [5.27, 5.664, 19.541], [11.254, 9.314, 24.59], [9.959, 7.564, 24.216], [9.02, 2.826, 18.368], [8.812, 2.315, 24.638], [3.0, 9.411, 19.154], [3.476, 6.501, 18.792], [2.121, 9.317, 23.118], [6.115, 8.947, 17.008], [8.485, 4.068, 22.825], [4.883, 2.98, 16.153], [8.274, 9.531, 17.108], [4.814, 2.79, 20.69], [8.482, 7.566, 22.832], [4.708, 4.068, 24.226], [11.254, 5.815, 24.587], [9.958, 4.065, 24.214], [2.457, 5.382, 20.17], [4.239, 0.492, 19.442], [6.005, 5.818, 24.601], [8.715, 3.137, 16.446], [3.562, 5.818, 24.646], [3.024, 3.432, 20.214], [9.817, 9.155, 20.16], [4.285, 8.434, 17.716], [6.007, 9.32, 24.596], [7.368, 5.815, 23.123], [3.808, 7.444, 14.492], [7.153, 5.37, 16.495], [3.62, 0.985, 14.436], [10.252, 6.429, 20.195], [9.569, 2.394, 13.173], [9.682, 6.053, 15.416], [2.922, 9.406, 14.549], [0.614, 9.052, 16.141], [6.625, 0.496, 18.779], [6.354, 3.072, 18.45], [10.634, 3.628, 15.042], [5.651, 8.233, 12.574], [8.451, 4.213, 11.994], [8.406, 4.456, 19.258], [7.789, 1.091, 14.842], [3.726, 5.435, 17.082], [10.337, 5.199, 13.09], [7.282, 2.288, 20.999]]}, "run_times": ["melt and quench of 2 cells with the learned potential PET-MAD, 64 runs (162 atoms): 2,928 to 5,736 s each on 4 vCPUs (AMD EPYC, Intel Xeon).", "r²SCAN relaxation, 128 runs (162 atoms): 255 to 2,929 s each on 16 vCPUs (AMD EPYC, Intel Xeon).", "HSE06 single point, 4 runs (162 atoms): 498 to 577 s each on 16 vCPUs (AMD EPYC)."]}